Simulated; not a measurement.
{"formula": "C6H8ClNO3", "space_group": "P2_1/c", "property": "relaxed structure and formation energy", "method": {"name": "r²SCAN+rVV10", "program": "dft", "known_error": "On molecular and organic crystals with hydrogen in our tests, none with a Hubbard U, it put 14 formation energies 0.1 eV per atom below their measured enthalpies, and made volumes 5% too small, on average. Its competing phases and elements may have used any of our builds. Put on one zero, their energies agreed within 0.13 meV per atom in nine of ten, but about one magnetic run in fifty ended in another state."}, "notes": ["The hull is built from a list of measured and predicted phases of these elements, in the same method. Most of those were relaxed by a learned potential and then loosely by DFT, which in a few left the potential's cell as it was.", "The formation energy leaves out zero-point energy, which matters with so much hydrogen, and in our tests those of compounds rich in N–H bonds lay 0.06 to 0.19 eV per atom below their measured enthalpies.", "The cohesive energy is relative to free atoms, and not to free molecules.", "An organic compound can lie far above the hull and still keep, since its bonds change only over high barriers.", "The groups are judged by their atoms' distances, and leave out bonds to metals.", "A label such as C1 counts that element's sites, in the structure's order.", "The formation energy is relative to graphite, H₂ molecules, O₂ molecules, N₂ molecules and Cl₂ molecules.", "Our list of phases has no other structure of this formula, so none was compared.", "In a crystal of molecules, the gap in r²SCAN+rVV10 was typically 35 to 45% narrower than by G₀W₀ in our tests."], "values": {"formation_energy_eV_per_atom": -0.501, "energy_above_hull_meV_per_atom": 169, "cohesive_energy_eV_per_atom": 4.69, "band_gap_eV": 3.24, "gap_is_direct": true, "least_direct_gap_eV": 3.24, "density_g_per_cm3": 1.56, "volume_Å3_per_atom": 9.98, "magnetic_order": "none", "covalent_groups_of_non_metals_per_formula_unit": {"C6H6NO2": 1, "H2O": 1}, "dimensions_of_bonding": 0, "is_polar": false, "nearest_neighbours_Å": {"H–O": 0.98, "H–N": 1.04, "C–H": 1.08, "C–O": 1.22, "C–N": 1.33, "H–Cl": 2.08}, "neighbours": {"C1, C3 and C4": "1 H at 1.08 Å and 2 C at 1.38 to 1.39 Å (C–C–C 119 to 120°)", "C2": "1 N at 1.34 Å and 2 C at 1.38 and 1.50 Å", "C5": "2 O at 1.22 and 1.31 Å (127° apart) and 1 C at 1.50 Å", "C6": "1 H at 1.08 Å, 1 N at 1.33 Å and 1 C at 1.38 Å (N–C–C 120°)", "H1, H3, H4 and H5": "1 C at 1.08 Å", "H2": "1 N at 1.04 Å, facing 1 Cl at 2.18 Å (N–H···Cl 153°)", "H6": "1 O at 1.04 Å, facing 1 O at 1.49 Å (O–H···O 177°)", "H7 and H8": "1 O at 0.98 Å, facing 1 Cl at 2.08 to 2.10 Å (O–H···Cl 166°)", "O1": "1 C at 1.22 Å", "O2": "1 H at 1.04 Å and 1 C at 1.31 Å", "O3": "2 H at 0.98 Å (106° apart)", "N": "1 H at 1.04 Å and 2 C at 1.33 and 1.34 Å (C–N–C 123°)", "Cl": "2 H at 2.08 and 2.10 Å (113° apart)"}, "lowest_mixture_of_other_formulas": [{"formula": "H2O", "space_group": "R-3", "share_of_atoms": 0.316, "formation_energy_eV_per_atom": -1.067, "structure_is_from": "the Materials Project"}, {"formula": "NH4Cl", "space_group": "P-43m", "share_of_atoms": 0.316, "formation_energy_eV_per_atom": -0.706, "structure_is_from": "the Materials Project"}, {"formula": "C", "share_of_atoms": 0.289}, {"formula": "CO2", "space_group": "Pa-3", "share_of_atoms": 0.079, "formation_energy_eV_per_atom": -1.384, "structure_is_from": "the Materials Project"}], "energy_above_that_mixture_meV_per_atom": 169}, "measured": ["Measured at 298 K: a = 6.807 Å, b = 8.581 Å, c = 14.663 Å and β = 109.15° (Smith et al., Acta Crystallographica C, 1995; COD 2003637). The relaxed volume is 6.3% smaller. In the measured cell, the relaxed fractional coordinates put every atom but H within 0.18 Å of its measured place, and every H within 0.37 Å. A measured place of H is often rough, above all where it was found with X-rays, which hardly see H and put it too near the atom that it is bonded to.", "Measured: volume 10.65 Å³/atom (298 K, diffraction)."], "structure": {"cell": {"a": 6.767, "b": 8.31, "c": 14.349, "beta": 109.99}, "sites": [["C", "4e", 0.0027, 0.1028, 0.1903], ["C", "4e", 0.0594, 0.2034, 0.0459], ["C", "4e", 0.1187, 0.1015, 0.1268], ["C", "4e", 0.1702, 0.704, 0.3288], ["C", "4e", 0.1692, 0.2212, 0.9721], ["C", "4e", 0.2248, 0.6982, 0.9117], ["H", "4e", 0.0473, 0.0264, 0.2552], ["H", "4e", 0.1542, 0.6284, 0.0333], ["H", "4e", 0.2626, 0.7068, 0.2803], ["H", "4e", 0.2538, 0.024, 0.139], ["H", "4e", 0.3571, 0.6163, 0.9315], ["H", "4e", 0.3891, 0.1348, 0.9307], ["H", "4e", 0.4329, 0.1121, 0.7889], ["H", "4e", 0.4912, 0.7248, 0.1551], ["O", "4e", 0.1089, 0.1789, 0.4064], ["O", "4e", 0.3248, 0.1203, 0.9863], ["O", "4e", 0.4921, 0.1597, 0.8553], ["N", "4e", 0.1096, 0.7016, 0.9708], ["Cl", "4e", 0.3836, 0.4887, 0.1487]], "relaxed_in": "r²SCAN+rVV10", "before_relaxation": {"source": "a measured one from the Crystallography Open Database", "space_group": "P2_1/c", "cell": {"a": 6.807, "b": 8.581, "c": 14.663, "beta": 109.15}, "sites": [["C", "4e", 0.0144, 0.1197, 0.1879], ["C", "4e", 0.0593, 0.2093, 0.0432], ["C", "4e", 0.1239, 0.1161, 0.1231], ["C", "4e", 0.1562, 0.714, 0.3294], ["C", "4e", 0.1627, 0.2227, 0.9672], ["C", "4e", 0.2174, 0.6955, 0.9112], ["H", "4e", 0.0569, 0.06, 0.2423], ["H", "4e", 0.1431, 0.6426, 0.0184], ["H", "4e", 0.2227, 0.7225, 0.2832], ["H", "4e", 0.2386, 0.0601, 0.1331], ["H", "4e", 0.3299, 0.6212, 0.928], ["H", "4e", 0.3704, 0.1431, 0.9363], ["H", "4e", 0.4387, 0.1185, 0.7957], ["H", "4e", 0.4969, 0.7428, 0.1589], ["O", "4e", 0.1029, 0.1826, 0.4042], ["O", "4e", 0.3146, 0.1243, 0.9799], ["O", "4e", 0.4832, 0.1545, 0.8483], ["N", "4e", 0.1086, 0.7008, 0.9717], ["Cl", "4e", 0.3848, 0.5006, 0.1465]]}}, "notes_on_the_results": {"notes": ["DFT reaches this structure both by itself and after a learned potential has taken the relaxation's first steps. No distortion of lower symmetry was looked for, except any that an order of spins or orbitals brings, so the crystal may be unstable against one.", "Its volume ends 6% smaller than in the measured structure from which it began. The calculation leaves out thermal and zero-point expansion.", "The strongest bonds, judged by their lengths, form separate C₆H₆O₂N and H₂O groups and single Cl atoms, and the shortest contact between those is H–O at 1.49 Å. Between atoms other than H it is O–O at 2.52 Å.", "The relaxed crystal is itself among the listed phases, and the Materials Project or the COD lists a sample in its space group.", "No moments survive from a start with parallel spins.", "The band gap is direct, at the zone-boundary point k = (0, 0.5, 0). The valence bands are as high at Γ, to within 0.01 eV. The conduction bands are as low at the zone-boundary point k = (0, 0.5, 0.5), to within 0.01 eV. Here k is in the reciprocal axes of the conventional cell."]}, "run_times": {"relaxation_and_ground_state": ["The learned potential PET-MAD, first guess at the structure, which DFT may not use (76 atoms): 42 s on 4 vCPUs (AMD EPYC).", "r²SCAN+rVV10 single point, 2 runs (76 atoms, spin-polarised): 15 s (12 k-points) and 18 s (18 k-points) on 16 vCPUs (AMD EPYC).", "r²SCAN+rVV10 relaxation, 4 runs (76 atoms): from 24 s (12 k-points, 16 steps) to 50 s (18 k-points, 16 steps) on 16 vCPUs (AMD EPYC), summing to 2.5 min.", "r²SCAN+rVV10 single point with band energies, 3 runs (76 atoms, 18 k-points): from 13 s (bands at 15 k-points) to 40 s (bands at 40 k-points) on 16 vCPUs, summing to 83 s.", "Together these used 73 vCPU-minutes."]}}